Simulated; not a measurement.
{"formula": "AgAu2Zn6", "space_group": "C2/m", "property": "Bader charges", "method": {"name": "r²SCAN, with Bader's analysis of the density", "program": "our DFT code", "known_error": "In our tests on over 100 crystals, our DFT code's and VASP's mean charges of an element differed by 0.01 e in the median, and by about 0.3 e at most, in perchlorates, where our DFT code's match a calculation with all the electrons."}, "notes": ["Sites are numbered by element in the order of the structure's list, and are given only where an element's atoms differ by 0.05 e or more.", "A Bader charge is not an oxidation state: in a salt it's usually smaller, and in an alloy it also counts how the atoms share the space.", "Our own script averages the atoms' charges, and gives any maximum of the density on a bond between two like atoms of a non-metal or metalloid to those atoms.", "Electrons between the atoms, as in an electride, count as an atom's unless the density has a maximum there.", "The values leave out spin–orbit coupling.", "The remaining notes are on the crystal's structure and ground state.", "The crystal's structure is within 0.1 Å of space group Immm."], "structure": {"cell": {"a": 13.532, "b": 7.281, "c": 3.092, "beta": 102.93}, "sites": [["Ag", "2a", 0, 0, 0], ["Au", "4i", 0.3316, 0, 0.3313], ["Zn", "4h", 0, 0.3062, 0.5], ["Zn", "8j", 0.1658, 0.198, 0.1666]], "relaxed_in": "r²SCAN", "starting_structure": "a calculated one from the Alexandria database"}, "values": {"mean_charges_e": {"Ag": -0.42, "Au": -0.81, "Zn": 0.34}, "charges_of_unlike_sites_e": {"Zn1": 0.31, "Zn2": 0.36}, "mean_basin_volumes_Å3": {"Ag": 19.5, "Au": 21.9, "Zn": 14.2}}, "ground_state": {"method": "r²SCAN", "program": "our DFT code", "energy_above_hull_meV_per_atom": 63, "magnetic_order": "none"}, "run_times": {"this_property": ["Our DFT code, r²SCAN single point with Bader charges (9 atoms, 640 k-points): 17 s on 16 vCPUs (AMD EPYC)."]}}